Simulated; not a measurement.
{"formula": "EuFe2Br8", "space_group": "C2/m", "property": "relaxed structure and formation energy", "method": {"name": "r²SCAN+U+rVV10 (U = 2.5 eV on Fe)", "program": "dft", "known_error": "On oxides and halides with a U in our tests, it missed measured formation enthalpies by 0.03 eV per atom and volumes by 2% on average. Its competing phases and elements may have used any of our builds. Put on one zero, their energies agreed within 0.13 meV per atom in nine of ten, but about one magnetic run in fifty ended in another state."}, "notes": ["A learned potential took the relaxation's first steps, and DFT finished it. No distortion of lower symmetry was looked for, except any that an order of spins or orbitals brings, so the crystal may be unstable against one.", "The hull is built from a list of measured and predicted phases of these elements, in the same method. Most of those were relaxed by a learned potential and then loosely by DFT, which in a few left the potential's cell as it was.", "The energies of the metals with a U, and of O₂, F₂ and Cl₂, each have a shift that is fitted to measured formation enthalpies.", "A label such as Br1 counts that element's sites, in the structure's order.", "r²SCAN can make the volume of a compound of divalent Eu 5% too small.", "Going by its formulas, the lowest mixture of competing phases holds more trivalent Eu than the crystal does. r²SCAN binds that ion too weakly, and so puts the crystal too low against that mixture, by up to about 30 meV per atom.", "Its gap is called direct or indirect in the zone of the magnetic cell, which is twice as large as the crystal's primitive cell and folds its bands. r²SCAN puts europium's filled 4f states too high, so the real gap may be much wider than r²SCAN's.", "r²SCAN+U+rVV10 can choose the wrong magnetic order, or give one to a crystal that really has none."], "caution": "Some of these results are doubtful; see the notes after them.", "values": {"formation_energy_eV_per_atom": -1.076, "energy_above_hull_meV_per_atom": 74, "band_gap_eV": 0.11, "gap_is_direct": false, "least_direct_gap_eV": 0.17, "density_g_per_cm3": 4.12, "volume_Å3_per_atom": 33.08, "magnetic_order": "antiferromagnetic", "kind_of_order_is_decided_in_this_method": true, "net_moment_μB_per_formula_unit": 0.0, "dimensions_of_bonding": 1, "is_polar": false, "nearest_neighbours_Å": {"Fe–Br": 2.31, "Eu–Br": 2.95}, "neighbours": {"Eu": "6 Br (2 at 2.95 and 4 at 2.96 Å) [EuBr₆ octahedron, angles 79 to 101°]", "Fe": "4 Br (1 at 2.31, 1 at 2.39 and 2 at 2.40 Å) [FeBr₄ tetrahedron, angles 104 to 113°]", "Br1": "1 Fe at 2.39 Å and 1 Eu at 2.95 Å", "Br2": "1 Fe at 2.31 Å", "Br3": "1 Fe at 2.40 Å and 1 Eu at 2.96 Å"}, "shortest_distances_of_other_pairs_Å": {"Eu–Fe": 3.69}, "lowest_mixture_of_other_formulas": [{"formula": "FeBr3", "space_group": "R-3", "share_of_atoms": 0.545, "formation_energy_eV_per_atom": -0.658, "structure_is_from": "the Materials Project"}, {"formula": "Eu2Br5", "space_group": "P2_1/m", "share_of_atoms": 0.318, "formation_energy_eV_per_atom": -2.128, "structure_is_by_analogy": true}, {"formula": "FeBr2", "space_group": "P-3m1", "share_of_atoms": 0.136, "formation_energy_eV_per_atom": -0.838, "structure_is_from": "the Materials Project"}], "energy_above_that_mixture_meV_per_atom": 74}, "structure": {"cell": {"a": 13.908, "b": 7.91, "c": 6.65, "beta": 95.82}, "sites": [["Eu", "2a", 0, 0, 0], ["Fe", "4i", 0.1825, 0, 0.6336], ["Br", "4i", 0.1809, 0, 0.2742], ["Br", "4i", 0.342, 0, 0.7682], ["Br", "8j", 0.094, 0.2387, 0.7386]], "relaxed_in": "r²SCAN+U+rVV10 (U = 2.5 eV on Fe)", "before_relaxation": {"source": "a guess, made by putting other elements into another crystal's structure, and relaxing or resizing it with learned potentials", "space_group": "C2/m", "cell": {"a": 13.092, "b": 10.321, "c": 6.777, "beta": 98.1}, "sites": [["Eu", "2a", 0, 0, 0], ["Fe", "4i", 0.2002, 0, 0.6611], ["Br", "4i", 0.1898, 0, 0.307], ["Br", "4i", 0.3663, 0, 0.8152], ["Br", "8j", 0.1092, 0.1835, 0.7662]]}}, "notes_on_the_results": {"notes": ["The crystal's relaxation moved far from the starting structure.", "Through its 6 Br, Eu shares edges with 2 Fe, and corners with 2 Fe. Through its 4 Br, Fe shares an edge with 1 Eu, and a corner with 1 Eu.", "The strongest bonds, judged by their lengths, form chains, and the shortest contact between those is Br–Br at 3.76 Å.", "The formation energy is relative to distorted bcc Eu (antiferromagnetic in r²SCAN+rVV10), Fe's fitted energy and solid Br₂.", "Occupations of the d shells' natural orbitals, out of 1 for each spin, with U = 2.5 eV on Fe: Fe, majority 1.00 × 5 and minority 0.32, 0.26, 0.25, 0.14, 0.12.", "The electrons with a U may settle in several states, and this is the lowest that a search found in this cell."]}, "run_times": {"relaxation_and_ground_state": ["The learned potential PET-OMat, first guess at the structure, which DFT may not use (11 atoms): 9 s on 4 vCPUs (Intel Xeon).", "r²SCAN+U+rVV10 single point, 5 runs (spin-polarised): from 32 s (11 atoms, 24 k-points) to 46 s (22 atoms, 8 k-points, light settings) on 4 vCPUs (Intel Xeon), summing to 3.2 min.", "r²SCAN+U+rVV10 single point, 25 runs (spin-polarised, light settings): from 7 s to 73 s (both of those: 11 atoms, 80 k-points) on 16 vCPUs, summing to 13 min.", "r²SCAN+U+rVV10 search for the lowest filling of the orbitals, 2 runs (spin-polarised, light settings): 94 s (22 atoms, 4 k-points) and 3.0 min (11 atoms, 9 k-points) on 4 vCPUs (Intel Xeon).", "r²SCAN+U+rVV10 relaxation, 7 runs (spin-polarised): from 16 s (22 atoms, 60 k-points, 2 steps) to 2.1 min (11 atoms, 50 k-points, 7 steps) on 16 vCPUs, summing to 6.2 min.", "r²SCAN+U+rVV10 single point with band energies, 2 runs (22 atoms, 60 k-points, spin-polarised): 23 s (bands at 32 k-points) and 2.7 min (bands at 72 k-points) on 16 vCPUs.", "Together these used 6.6 vCPU-hours."]}}